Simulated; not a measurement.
{"formula": "Hf4Ni3Rh", "space_group": "Pmm2", "property": "orbital make-up of the electronic states", "method": {"name": "r²SCAN, with Löwdin's projections of the states", "program": "our DFT code", "known_error": "In our tests on 61 crystals, our DFT code and VASP agreed within 0.05 eV on a centre and 1 point on a share nine times in ten, but another choice of orbitals often changes a share by 10 to 60% of itself, and typically moves a centre by 0.1 eV, or by 0.3 for an early metal's d and 0.7 for a metal's p."}, "notes": ["Our DFT code projects the states on free atoms' orbitals, made orthogonal by Löwdin's method, and our own script averages over energy, so counts and shares are approximate.", "A shell's centre is the mean energy of the middle 80% of its filled states, over all its element's atoms, and its marks are the means around their 10% and 90% points. Its count includes its share of the bonds, so a formally empty shell has one too.", "Energies are from the Fermi level, and states are counted down to −12 eV, or −17 for Hf 5d. A shell may have gaps between its marks, so its centre is a mean and needn't be a level. Weight in a distant band can pull a mark far out, and the centre too.", "Densities of states are of both spins, and are converged to about 5%, except beside narrow peaks and in dips. Those at the Fermi level are averaged over about 0.1 eV, so beside a steep edge they take in its tail.", "The rest of the states lies in shells that aren't named, such as most elements' outer s, or in no orbital, as between the atoms. Most metals' empty p shells aren't projected on, so their neighbours' counts and shares take in part of that weight.", "These states are calculated without spin–orbit coupling, which would split Hf 5d."], "values": {"filled_shells": {"Hf 5d": {"electrons_per_atom": 3.0, "centre_eV": -2.52, "lower_mark_eV": -4.6, "upper_mark_eV": -0.4}, "Ni 3d": {"electrons_per_atom": 8.8, "centre_eV": -2.37, "lower_mark_eV": -3.5, "upper_mark_eV": -1.4}, "Rh 4d": {"electrons_per_atom": 8.3, "centre_eV": -3.31, "lower_mark_eV": -4.6, "upper_mark_eV": -1.6}}, "states_at_the_fermi_level_per_eV_per_atom": 0.65, "mean_states_per_eV_per_atom_in_ranges_from_the_fermi_level": {"−1.5 to 0 eV": 0.66, "−0.3 to 0 eV": 0.63, "0 to 0.3 eV": 0.6, "0 to 1.5 eV": 0.78}, "shares_at_the_fermi_level_percent": {"Hf 5d": 64, "Ni 3d": 14, "Rh 4d": 4, "the rest": 18}, "states_at_the_fermi_level_per_eV_per_atom_of_its_element": {"Hf 5d": 0.83, "Ni 3d": 0.25, "Rh 4d": 0.2}}, "structure": {"cell": {"a": 3.244, "b": 4.129, "c": 9.837}, "sites": [["Hf", "1a", 0, 0, 0], ["Hf", "1b", 0, 0.5, 0.288], ["Hf", "1c", 0.5, 0, 0.5033], ["Hf", "1d", 0.5, 0.5, 0.7784], ["Ni", "1a", 0, 0, 0.723], ["Ni", "1b", 0, 0.5, 0.5598], ["Ni", "1c", 0.5, 0, 0.2357], ["Rh", "1d", 0.5, 0.5, 0.0549]], "relaxed_in": "r²SCAN", "starting_structure": "a calculated one from the Alexandria database"}, "ground_state": {"method": "r²SCAN", "program": "our DFT code", "energy_above_hull_meV_per_atom": 21, "magnetic_order": "none"}, "notes_on_the_results": {"notes": ["Within 1.5 eV of the Fermi level the density of states, per eV and atom and averaged over about 0.1 eV, is highest (1.04) at +0.90 eV. Within 1.5 eV of the Fermi level it is lowest (0.56) at −1.40 eV."]}, "run_times": {"this_property": ["Our DFT code, r²SCAN single point with density of states (8 atoms, 396 k-points, 2,240-point k-mesh for the density of states): 84 s on 16 vCPUs (AMD EPYC)."]}}